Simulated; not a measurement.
{"conductor": "TaN (WC type)", "boundary": "(11-27) twin boundary", "disorientation_deg": 67, "series": ["The resistance of grain boundaries in TaN (WC type): twins by 180° on planes through [1-100]", "The resistance of the (11-27) twin boundary in WC type conductors"], "method": "Landauer transmission at zero bias between two semi-infinite perfect crystals, from plane-wave PAW DFT in our DFT code, in r²SCAN, PBEsol and LAK (the meta-GGA of Lebeda, Aschebrock and Kümmel), all on one structure. The junction's potential comes from a slab of 340 atoms, with about 25 Å or more of each crystal, k-points that span 57 Å or more, Fermi–Dirac occupations at 300 K and no search for lower electronic states. Each crystal's potential comes from a bulk run of its own. The plane waves fade out smoothly around 510 eV in r²SCAN, 480 eV in PBEsol and 570 eV in LAK. The conductance per area, G, is averaged over the electrons' energies at 300 K, with the atoms at rest, and is summed over 1,148 inequivalent k-points in r²SCAN, which the program refined. With G₁ and G₂ the perfect crystals' ballistic conductances, the specific resistance is 1/G − (1/G₁ + 1/G₂)/2, a formula that takes the arriving electrons' directions to be randomised. 1 fΩ m² is 10⁻¹⁵ Ω m². In r²SCAN, PBEsol and LAK we left out the program's second self-consistent run, at 300 K and on refined k-points.", "structure_found_by": "The clean boundary is flat, ordered and at 0 K. 4,792 trials on interatomic potentials, ranked by the learned potential PET-MAD, proposed its forms, at the crystal's own composition. r²SCAN relaxed the best in a periodic bicrystal, whose boundaries are about 12 Å apart, and this is the lowest that ended soundly, or the simplest that ties with it. It was then set between two perfect crystals at r²SCAN's lattice, which were held at the offset of that bicrystal's grains, and r²SCAN relaxed the 18 Å between them again, in a slab with about 7 Å or more of each.", "tests": "On 15 ordered grain boundaries in 11 conductors, 25 Å of each crystal in the slab changed the resistance by at most 0.5%. Relaxing a region about 10 Å thicker around each of those boundaries changed its resistance by at most 2%. As a second code, SIESTA with TBtrans repeated 200 of our smaller ordered boundaries in PBEsol, on the same structures and by the same formula. Of those, 95 had a guest, and 183 were drawn at random. It gave no result on 2 more. Our DFT code's whole resistance differed from SIESTA's by a median 1.3%, and by at most 20%.", "lab_check": "We found no usable measurement of the resistance of a boundary or fault in such a compound. On elemental metals' clean boundaries this method missed its lab check, as in earlier studies, since real polycrystals resisted up to several times as much.", "doubts": ["Some of these results are doubtful; see the notes after them."], "results": {"r²SCAN": {"specific_resistance_fOhm_m2": 84.3, "conductance_per_fOhm_m2": 0.007969, "perfect_crystal's_ballistic_conductance_per_fOhm_m2": 0.0243, "percent_of_channels_reflected": 67.2, "program's_estimate_of_the_k_sum's_error_in_the_conductance_percent": 1.0}, "PBEsol": {"specific_resistance_fOhm_m2": 52.6, "conductance_per_fOhm_m2": 0.01208, "perfect_crystal's_ballistic_conductance_per_fOhm_m2": 0.0331, "percent_of_channels_reflected": 63.5, "program's_estimate_of_the_k_sum's_error_in_the_conductance_percent": 1.0}, "LAK": {"specific_resistance_fOhm_m2": 141, "conductance_per_fOhm_m2": 0.00516, "perfect_crystal's_ballistic_conductance_per_fOhm_m2": 0.019, "percent_of_channels_reflected": 72.8, "program's_estimate_of_the_k_sum's_error_in_the_conductance_percent": 1.0}, "PBEsol+SOC": {"no_result": "It ran out of memory."}}, "range_across_methods_as_percent_of_their_mean": 95.6, "resistivity_that_one_such_boundary_across_a_line_every_10_nm_would_add_uOhm_cm": {"r²SCAN": 843, "PBEsol": 526, "LAK": 1410}, "copper_calculated_likewise": {"boundary": "Σ5 (210)[001] symmetric tilt boundary", "specific_resistance_fOhm_m2": {"r²SCAN": 0.142, "PBEsol": 0.14, "LAK": 0.146}, "this_boundary's_over_that": {"r²SCAN": 590, "PBEsol": 380, "LAK": 970}}, "the_boundary": {"about": "In r²SCAN, for the clean boundary in the periodic bicrystal. A bond joins unlike atoms within 2.78 Å. An atom is disturbed if its neighbours lie, as a root mean square, over a tenth of the shortest bond from their places in either grain.", "lattice_constants_A": [2.937, 2.937, 2.885], "energy_J_m2": 2.825, "excess_volume_A3_per_A2": 0.38, "repeat's_area_A2": 54.3, "the_boundary's_plane_is": "no mirror or glide plane", "disturbed_atoms_per_nm2": 46.0, "net_bonds_missing_per_nm2": 14.7, "shortest_distances_A": {"bicrystal": {"N–N": 2.53, "N–Ta": 2.03, "Ta–Ta": 2.71}, "bulk": {"N–N": 2.88, "N–Ta": 2.23, "Ta–Ta": 2.88}}}, "its_electrons": {"method": "r²SCAN", "percent_reflected_at_0.15_eV_below_the_Fermi_level_at_it_and_0.15_eV_above": [69, 69, 70], "least_and_most_Bader_charge_e": {"between_the_crystals": {"N": [-1.76, -1.61], "Ta": [1.34, 1.92]}, "in_the_lower_crystal": {"Ta": 1.66, "N": -1.66}}}, "structure": {"repeat_in_the_plane_A": [[5.0862, 0.0, 0.0], [-2.5431, 10.6749, 0.0]], "lower_crystal": {"fills_the_heights_below_A": 2.903, "vectors_A": [[5.0862, 0.0, 0.0], [2.5431, 10.6749, 0.0], [2.5431, 1.4136, 0.3968]], "atoms_A": [["Ta", 4.26, 3.014, 5.978], ["N", 5.108, 4.037, 7.764]]}, "atoms_between_A": [["N", 0.022, 8.422, 3.009], ["Ta", -0.827, 3.798, 3.196], ["N", 2.565, 9.833, 3.403], ["Ta", 1.716, 5.21, 3.601], ["N", 2.566, 0.572, 3.792], ["Ta", -0.827, 6.621, 4.003], ["N", 0.02, 1.991, 4.182], ["Ta", 1.717, 8.029, 4.401], ["N", 2.56, 3.414, 4.585], ["Ta", -0.825, 9.44, 4.791], ["N", 0.023, 4.829, 4.993], ["Ta", 4.261, 0.179, 5.177], ["N", 2.563, 6.233, 5.403], ["Ta", 1.717, 1.602, 5.559], ["N", 0.021, 7.641, 5.8], ["Ta", 4.258, 3.026, 5.948], ["N", 2.566, 9.049, 6.189], ["Ta", 1.714, 4.436, 6.393], ["N", 0.033, 10.458, 6.561], ["Ta", -0.834, 5.844, 6.8], ["N", 0.029, 1.196, 6.918], ["Ta", 1.714, 7.254, 7.206], ["N", 2.546, 2.641, 7.323], ["Ta", -0.823, 8.667, 7.587], ["N", 0.025, 4.061, 7.751], ["Ta", 1.734, 10.064, 7.978], ["N", 2.546, 5.454, 8.212], ["Ta", 1.732, 0.809, 8.3], ["N", 0.0, 6.879, 8.592], ["Ta", 4.258, 2.242, 8.63], ["N", 2.566, 8.288, 9.009], ["Ta", 1.688, 3.62, 9.223], ["N", 0.058, 9.733, 9.402], ["Ta", -0.855, 5.046, 9.606], ["N", 0.056, 0.444, 9.693], ["N", 2.602, 1.807, 9.897], ["Ta", 1.689, 6.501, 10.008], ["N", -0.047, 3.249, 10.313], ["Ta", -0.817, 7.966, 10.356], ["Ta", 1.705, 9.41, 10.905], ["Ta", 1.748, 0.169, 11.126], ["N", 2.502, 4.721, 11.214], ["N", -0.005, 6.169, 11.215], ["Ta", 4.207, 1.64, 11.274], ["N", 2.524, 1.642, 12.41], ["Ta", 3.41, 6.249, 12.416], ["N", 0.016, 0.15, 12.49], ["N", 0.055, 9.372, 12.502], ["Ta", 0.794, 4.829, 12.668], ["Ta", 3.349, 3.422, 13.197], ["N", 2.597, 7.875, 13.446], ["Ta", 0.844, 1.943, 13.57], ["N", -0.059, 6.432, 13.848], ["Ta", 3.404, 0.444, 13.881], ["N", 2.458, 5.143, 14.139], ["Ta", -1.686, 9.671, 14.164], ["Ta", 0.856, 8.251, 14.561], ["N", -0.037, 3.692, 14.548], ["N", 2.535, 2.285, 14.943], ["Ta", 3.373, 6.893, 15.145], ["N", -0.009, 0.843, 15.275], ["Ta", 0.806, 5.47, 15.522], ["N", -0.015, 10.081, 15.621], ["Ta", 3.359, 4.067, 15.93], ["N", 2.521, 8.699, 16.043], ["Ta", 0.823, 2.647, 16.308], ["N", -0.005, 7.286, 16.484], ["Ta", 3.372, 1.218, 16.668], ["N", 2.514, 5.866, 16.912], ["Ta", -1.712, 10.479, 17.03], ["N", -0.026, 4.449, 17.303], ["Ta", 0.829, 9.074, 17.429], ["N", 2.522, 3.026, 17.686], ["Ta", -1.714, 7.672, 17.87], ["N", -0.022, 1.607, 18.063], ["Ta", 0.826, 6.258, 18.278], ["N", 2.521, 0.196, 18.444], ["Ta", 3.368, 4.839, 18.68], ["N", 2.521, 9.471, 18.84], ["Ta", 0.825, 3.419, 19.07], ["N", -0.018, 8.061, 19.249], ["Ta", 3.369, 2.001, 19.455], ["N", 2.523, 6.645, 19.657], ["Ta", 0.827, 0.589, 19.843], ["N", -0.021, 5.226, 20.054], ["Ta", 0.827, 9.854, 20.239], ["N", 2.522, 3.809, 20.448], ["Ta", -1.716, 8.444, 20.643]], "upper_crystal": {"fills_the_heights_above_A": 20.744, "vectors_A": [[-5.0862, 0.0, 0.0], [-2.5431, -10.6749, 0.0], [-2.5431, -1.4136, 0.3968]], "atoms_A": [["Ta", -1.717, 7.661, 17.868], ["N", -2.565, 6.638, 19.653]]}}, "notes_on_the_results": {"doubts": ["In r²SCAN, PBEsol and LAK: a crystal has few channels. "]}, "run_times": ["r²SCAN relaxation between two leads, in our DFT code (158 atoms): 35 s on one H100.", "r²SCAN transmission in our DFT code, in which at least one calculation stopped for want of memory: 5 s on 32 vCPUs (AMD EPYC).", "r²SCAN transmission in our DFT code (340 atoms): 1,275 s on one H100.", "PBEsol transmission in our DFT code, in which at least one calculation stopped for want of memory: 3 s on 32 vCPUs (AMD EPYC).", "PBEsol transmission in our DFT code (340 atoms): 1,350 s on one H100.", "LAK transmission in our DFT code, in which at least one calculation stopped for want of memory, 2 runs: 3 to 5 s each on 32 vCPUs (AMD EPYC, AMD EPYC 9755).", "transmission in our DFT code, with no result as it ran out of memory, 4 runs: 6 to 318 s each on one H100.", "LAK transmission in our DFT code (340 atoms): 1,764 s on one H100.", "PBEsol+SOC transmission in our DFT code, in which at least one calculation stopped for want of memory, 3 runs: 2 to 5 s each on 32 vCPUs (AMD EPYC, Intel Xeon)."]}